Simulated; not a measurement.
{"material": "amorphous SiO₂/largely crystalline HfO₂ with an oxide layer of Rb", "family": "dipole layers between amorphous silica and largely crystalline hafnia", "design": {"dopant": "Rb", "codopant": null, "share": 50}, "added_cations_1e14_per_cm2": {"Rb": 7.26}, "method": "Learned potentials made this structure. NEP89 quenched the two films, and PET-MAD relaxed them, and then, with every mass set to 25 u, melted the middle of the stack at 5000 K, held it at 3200 K for 4.5 ps, cooled it to 1400 K in 9 ps and then to 100 K, and relaxed it. r²SCAN at 500 eV (PAW, Γ point, dipole correction) then relaxed it for up to 12 steps, towards 0.12 eV/Å. Atoms tagged 0 stayed where the potentials put them, and those tagged 2 moved as one body. The undoped stacks' and crystalline oxides' values were calculated beforehand in the DFT code, with the same PAW files. A threshold shift is the vacuum step of a blank, which is the same stack with a layer of HfO₂, less this stack's.", "check_against_measurements": "This method missed its check: for six elements, differences between mean shifts were 0.32 V off, where 0.25 was allowed and predicting no change gives 0.44. That supports a large change's direction, and not its size. The other quantities are unchecked. No measured shift was compared for Rb.", "limits": "There is no silicon channel, gate metal or fixed charge, and the layer was put at the interface by hand. The potentials have no explicit long-range electrostatics. PET-MAD's energies favour large dipoles more than r²SCAN's do, so it probably exaggerates differences between layers. The slab's free faces can set its gap. The melt's height is fixed by an assumed volume for each oxide, which the added thickness mostly repeats.", "note": "This is one small glass. Its step scatters from glass to glass by 0.6 to 1.2 V, depending on the layer, so only the mean of many is a prediction. A state's shares are as the DFT code divides it among the atoms, and another division would give other shares.", "zero_of_the_shifts": "The blank only adds HfO₂ to HfO₂, which should shift nothing, yet its vacuum step lies 0.26 ± 0.05 V from that of the stack with no layer, for an unknown cause. So the zero of these shifts is unsure by about that much, and those from the blank were mostly more negative than the measured ones.", "threshold_shift_of_all_cells_V": {"mean": -2.166, "standard_error": 0.126, "cells": 112, "mean_from_the_stack_with_no_layer": -1.906}, "r2SCAN": {"vacuum_step_hafnia_less_silica_eV": 0.949, "slab_gap_eV": 3.01, "highest_filled_state_shares": {"O": 0.95, "Si": 0.0, "Hf": 0.05, "Rb": 0.0}, "lowest_empty_state_shares": {"O": 0.62, "Si": 0.31, "Hf": 0.0, "Rb": 0.06}, "threshold_shift_V": -2.345, "largest_force_left_eV_per_angstrom": 0.112, "dopants": {"Rb": {"effective_coordination_number": 5.29, "oxygen_bond_angstrom": 2.86, "share_of_its_oxygens_on_Si": 0.52, "share_of_its_oxygens_on_Hf": 0.61}}, "Si_O_Si_bridges": 45, "oxygens_on_one_Si": 6, "O_O_bonds": 0}, "structure_from_the_learned_potentials": {"cell_angstrom": [10.5, 10.5, 29.0], "elements": "O O Si O Si O O O O O Si Si O O O O O O O Si O O Si O O O O O Si O O O O Si O Si O Si O O Si O O O Si O O O Si O Si Si Si Si Si O O O O O O O O O Si Si Si Si O Si O Si O O O Hf O O O O O O O Hf Hf O O O O O Hf Hf O O O O O O Hf Hf O O Hf O Hf O O Hf Hf O Hf Hf O O Hf O Hf O O Hf O O O O O O Hf O Hf O O Hf O O O Hf O Hf Hf O O Hf Hf O O Rb O Rb Rb Rb Rb Rb Rb O O Rb", "tags": "111011001000011111000100110010101011101010011011010000000011000001111111212212121112222111212211112111111221122112221222212122221122111211222112111111111111", "positions_angstrom": [[0.124, 1.19, 15.127], [10.216, 4.569, 9.295], [1.315, 0.669, 9.126], [2.556, 7.418, 8.512], [10.483, 1.026, 13.502], [9.058, 1.962, 13.146], [2.048, 0.667, 7.685], [3.734, 3.728, 5.751], [1.298, 9.608, 9.647], [0.396, 8.59, 7.468], [4.088, 7.032, 8.162], [5.14, 9.681, 6.633], [4.251, 5.845, 7.074], [1.374, 1.815, 12.881], [6.492, 9.007, 16.642], [7.285, 3.793, 12.207], [0.257, 7.204, 9.796], [0.911, 5.288, 11.545], [7.866, 5.01, 7.362], [4.957, 4.532, 6.436], [5.914, 10.472, 7.834], [8.213, 10.486, 9.133], [1.022, 4.642, 8.325], [4.654, 8.32, 7.372], [6.588, 1.028, 12.216], [6.657, 8.724, 9.998], [7.579, 8.41, 7.663], [7.849, 2.363, 8.102], [7.818, 2.181, 12.104], [9.134, 9.117, 5.591], [8.463, 2.091, 10.632], [1.551, 3.405, 7.413], [7.022, 4.426, 9.702], [1.189, 8.236, 8.816], [5.456, 10.175, 14.193], [10.312, 5.746, 10.436], [7.628, 8.608, 14.503], [7.139, 3.821, 8.182], [2.942, 3.444, 11.642], [9.204, 5.132, 5.219], [2.517, 4.96, 11.069], [6.347, 9.361, 5.557], [3.873, 10.435, 5.96], [2.259, 4.889, 9.404], [6.792, 9.806, 15.22], [7.524, 7.031, 5.476], [6.444, 6.441, 11.508], [10.462, 10.111, 12.871], [2.306, 0.413, 6.101], [2.151, 1.393, 10.299], [7.704, 5.474, 5.814], [7.001, 9.549, 8.658], [0.225, 5.644, 5.607], [2.143, 3.384, 5.872], [7.676, 8.526, 6.038], [5.615, 3.677, 7.653], [6.231, 4.824, 5.407], [2.024, 1.841, 5.368], [4.829, 6.995, 9.598], [10.355, 1.376, 8.943], [0.423, 7.21, 5.151], [0.58, 5.734, 7.201], [1.295, 9.807, 5.436], [1.266, 4.502, 5.042], [0.193, 8.676, 5.876], [5.644, 7.731, 10.79], [7.362, 5.076, 11.128], [8.754, 1.494, 9.17], [8.856, 5.763, 11.156], [5.287, 0.024, 12.598], [3.897, 0.894, 12.297], [2.59, 1.859, 11.788], [9.122, 6.93, 22.123], [7.49, 8.964, 19.461], [7.372, 9.682, 23.896], [5.625, 8.394, 23.517], [3.864, 0.927, 20.4], [2.127, 4.41, 21.933], [0.323, 6.213, 20.369], [3.876, 2.0, 23.955], [9.195, 1.181, 18.072], [9.898, 6.956, 15.243], [3.632, 2.764, 18.741], [9.129, 3.151, 23.521], [0.374, 0.566, 22.422], [5.63, 4.402, 21.936], [0.378, 2.0, 23.95], [7.448, 1.339, 20.138], [0.306, 0.973, 20.37], [5.726, 6.83, 18.387], [9.123, 8.394, 23.515], [9.126, 7.847, 20.021], [3.87, 9.684, 23.891], [7.374, 7.242, 23.943], [1.73, 0.766, 17.874], [3.758, 8.764, 19.613], [5.731, 0.854, 18.105], [7.406, 6.369, 20.355], [7.374, 5.811, 22.417], [7.508, 10.415, 18.016], [6.149, 3.798, 18.746], [2.609, 6.564, 15.213], [5.38, 7.703, 20.06], [0.775, 3.286, 19.412], [2.089, 7.732, 20.031], [3.871, 7.244, 23.942], [3.874, 4.439, 23.888], [2.146, 1.71, 19.567], [0.197, 0.04, 16.82], [0.37, 9.685, 23.887], [3.873, 5.813, 22.417], [8.327, 7.539, 16.218], [8.866, 4.043, 18.854], [7.378, 1.998, 23.958], [3.875, 0.566, 22.429], [0.376, 4.441, 23.884], [0.134, 5.05, 18.703], [5.628, 9.652, 21.938], [2.125, 6.932, 22.119], [5.629, 3.148, 23.523], [2.127, 1.68, 22.134], [9.108, 9.256, 17.127], [5.624, 6.926, 22.126], [0.35, 8.734, 19.784], [2.122, 9.656, 21.933], [9.126, 4.405, 21.933], [2.127, 3.152, 23.519], [5.627, 1.677, 22.141], [5.4, 2.102, 19.57], [7.408, 0.664, 15.785], [9.125, 1.681, 22.137], [7.376, 0.563, 22.43], [9.114, 6.726, 18.277], [1.235, 9.023, 16.19], [3.865, 6.363, 20.395], [2.123, 8.396, 23.512], [0.618, 4.979, 16.821], [7.223, 5.428, 18.505], [0.373, 5.815, 22.411], [7.379, 4.438, 23.891], [9.118, 9.656, 21.936], [9.31, 2.2, 19.811], [1.13, 6.979, 16.311], [0.375, 7.245, 23.939], [7.354, 5.8, 16.48], [5.083, 6.251, 14.112], [3.439, 6.047, 11.706], [3.8, 5.116, 17.689], [8.704, 8.535, 12.02], [8.472, 3.147, 15.982], [1.96, 8.222, 12.923], [3.936, 1.773, 16.195], [3.849, 8.994, 17.004], [5.145, 8.95, 11.893], [1.785, 6.84, 18.276], [0.846, 4.35, 14.168]]}, "structure_after_r2SCAN": {"cell_angstrom": [10.5, 10.5, 29.0], "elements": "O O Si O Si O O O O O Si Si O O O O O O O Si O O Si O O O O O Si O O O O Si O Si O Si O O Si O O O Si O O O Si O Si Si Si Si Si O O O O O O O O O Si Si Si Si O Si O Si O O O Hf O O O O O O O Hf Hf O O O O O Hf Hf O O O O O O Hf Hf O O Hf O Hf O O Hf Hf O Hf Hf O O Hf O Hf O O Hf O O O O O O Hf O Hf O O Hf O O O Hf O Hf Hf O O Hf Hf O O Rb O Rb Rb Rb Rb Rb Rb O O Rb", "tags": "111011001000011111000100110010101011101010011011010000000011000001111111212212121112222111212211112111111221122112221222212122221122111211222112111111111111", "positions_angstrom": [[-0.092, 1.326, 14.962], [10.207, 4.562, 9.273], [1.258, 0.685, 9.093], [2.556, 7.418, 8.512], [10.336, 1.156, 13.351], [8.91, 2.066, 13.048], [2.048, 0.667, 7.685], [3.734, 3.728, 5.751], [1.309, 9.628, 9.628], [0.396, 8.59, 7.468], [4.088, 7.032, 8.162], [5.14, 9.681, 6.633], [4.251, 5.845, 7.074], [1.255, 1.974, 12.791], [5.988, 9.223, 16.374], [7.153, 3.823, 12.14], [0.219, 7.218, 9.746], [0.891, 5.359, 11.484], [7.866, 5.01, 7.362], [4.957, 4.532, 6.436], [5.914, 10.472, 7.834], [8.214, 10.475, 9.111], [1.022, 4.642, 8.325], [4.654, 8.32, 7.372], [6.425, 1.09, 12.083], [6.66, 8.729, 9.994], [7.579, 8.41, 7.663], [7.849, 2.363, 8.102], [7.67, 2.22, 12.019], [9.134, 9.117, 5.591], [8.391, 2.118, 10.581], [1.551, 3.405, 7.413], [6.986, 4.469, 9.668], [1.189, 8.236, 8.816], [4.998, 10.354, 14.001], [10.267, 5.764, 10.393], [7.143, 8.853, 14.226], [7.139, 3.821, 8.182], [2.908, 3.558, 11.595], [9.204, 5.132, 5.219], [2.492, 5.064, 11.032], [6.347, 9.361, 5.557], [3.873, 10.435, 5.96], [2.256, 4.926, 9.367], [6.335, 10.027, 14.992], [7.524, 7.031, 5.476], [6.406, 6.482, 11.496], [10.352, 10.294, 12.602], [2.306, 0.413, 6.101], [1.988, 1.569, 10.202], [7.704, 5.474, 5.814], [7.001, 9.549, 8.658], [0.225, 5.644, 5.607], [2.143, 3.384, 5.872], [7.676, 8.526, 6.038], [5.615, 3.677, 7.653], [6.231, 4.824, 5.407], [2.024, 1.841, 5.368], [4.873, 6.977, 9.551], [10.301, 1.356, 8.841], [0.423, 7.21, 5.151], [0.58, 5.734, 7.201], [1.295, 9.807, 5.436], [1.266, 4.502, 5.042], [0.193, 8.676, 5.876], [5.603, 7.763, 10.768], [7.292, 5.115, 11.105], [8.726, 1.482, 9.159], [8.818, 5.738, 11.119], [5.084, 0.12, 12.405], [3.726, 0.979, 12.036], [2.456, 2.0, 11.688], [8.473, 7.169, 21.704], [6.829, 9.199, 19.134], [6.723, 9.922, 23.478], [4.976, 8.633, 23.098], [3.248, 1.169, 19.993], [1.477, 4.649, 21.515], [-0.334, 6.502, 19.971], [3.227, 2.239, 23.537], [8.634, 1.468, 17.723], [9.328, 7.224, 14.885], [2.996, 3.019, 18.36], [8.479, 3.39, 23.103], [-0.276, 0.805, 22.004], [4.981, 4.641, 21.518], [-0.271, 2.239, 23.532], [6.825, 1.55, 19.678], [-0.333, 1.247, 19.974], [5.091, 7.064, 17.97], [8.474, 8.634, 23.097], [8.508, 8.117, 19.655], [3.22, 9.923, 23.472], [6.724, 7.481, 23.525], [1.201, 0.951, 17.652], [3.14, 8.995, 19.196], [5.109, 1.098, 17.671], [6.759, 6.601, 19.944], [6.725, 6.05, 21.998], [6.932, 10.716, 17.748], [5.518, 4.032, 18.33], [2.064, 6.741, 14.827], [4.767, 7.94, 19.654], [0.134, 3.573, 19.047], [1.471, 7.995, 19.642], [3.222, 7.483, 23.524], [3.225, 4.678, 23.47], [1.529, 2.014, 19.287], [-0.32, 0.203, 16.656], [-0.28, 9.924, 23.469], [3.223, 6.052, 21.998], [7.8, 7.765, 15.975], [8.24, 4.306, 18.456], [6.729, 2.237, 23.539], [3.225, 0.805, 22.01], [-0.274, 4.68, 23.466], [-0.492, 5.326, 18.318], [4.979, 9.892, 21.52], [1.476, 7.172, 21.7], [4.979, 3.387, 23.105], [1.478, 1.919, 21.716], [8.545, 9.481, 16.913], [4.974, 7.166, 21.708], [-0.279, 9.003, 19.341], [1.472, 9.895, 21.514], [8.477, 4.644, 21.515], [1.478, 3.391, 23.1], [4.978, 1.916, 21.723], [4.761, 2.333, 19.144], [6.972, 0.889, 15.502], [8.476, 1.92, 21.719], [6.726, 0.802, 22.011], [8.481, 6.966, 17.903], [0.696, 9.211, 15.927], [3.214, 6.608, 19.976], [1.474, 8.635, 23.094], [-0.012, 5.211, 16.435], [6.585, 5.656, 18.117], [-0.276, 6.054, 21.993], [6.729, 4.678, 23.473], [8.469, 9.895, 21.518], [8.698, 2.502, 19.453], [0.585, 7.187, 15.922], [-0.275, 7.484, 23.52], [6.78, 6.032, 16.094], [4.743, 6.516, 14.123], [3.406, 6.192, 11.595], [3.166, 5.354, 17.361], [8.76, 8.353, 12.264], [7.99, 3.384, 15.677], [1.963, 8.514, 12.661], [3.096, 1.993, 15.845], [3.331, 9.257, 16.63], [4.983, 9.025, 11.73], [1.148, 7.052, 17.899], [0.335, 4.445, 13.966]]}, "run_times": ["melt and quench of 2 cells with the learned potential PET-MAD, 64 runs (156 atoms): 2,021 to 5,232 s each on 4 vCPUs (AMD EPYC, Intel Xeon).", "r²SCAN relaxation, 121 runs (156 atoms): 140 to 1,164 s each on 16 vCPUs (AMD EPYC, Intel Xeon).", "HSE06 single point, 4 runs (156 atoms): 389 to 1,005 s each on 16 vCPUs (AMD EPYC, Intel Xeon)."]}